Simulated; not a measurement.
{"reaction": "Ti(SH)4 → Ti(SH)3 + SH", "what": "Loss of SH from tetrakis(sulfanyl)titanium as a radical, in the gas", "ligands": {"SH": "sulfanyl"}, "about": "Each species is calculated as one uncharged molecule in vacuum, in its lowest form found, whatever its form in a real solid, liquid or vapour. Molecules are chosen to fill series, and some have never been made.", "series": ["Loss of SH from M(SH)4 as a radical, in the gas", "Loss of X from TiX4 as a radical, in the gas", "Loss of SH from Ti(SH)Z3 as a radical, in the gas"], "method": {"program": "The DFT code, in Gaussian basis sets, with all electrons and scalar relativity (X2C).", "structures": "Shapes, conformers and spins were searched with the learned potential OrbMol-v2. The lowest few of each spin were then relaxed in PBE0-D3(BJ), which also gave the harmonic vibrations. That used x2c-TZVPPall on C and H, and the energies' basis on other atoms.", "energies": "Single points on those structures, each with a search for lower electronic states, in x2c-TZVPPall (quadruple zeta from K on) with added diffuse functions, and with no counterpoise correction. Open shells are unrestricted, and so is a singlet where that lowers it. Each species has the spin that is lowest in ωB97M-V, which is the main method. ωB97M(2) is a double hybrid. Its second-order term can fail badly for a partly filled d shell, above all in the first row.", "CCSD(T)": "On restricted Hartree–Fock orbitals, in x2c-TZVPPall, plus MP2's change on going to x2c-QZVPPall with added diffuse functions. Hf to Hg instead have cc-pwCVTZ-PP and cc-pwCVQZ-PP, with core potentials. The valence is correlated, with any shells just under it, and the rest is frozen. It isn't extrapolated to a complete basis.", "thermal_terms": "An ideal gas at 1 bar, of rigid rotors with PBE0-D3(BJ)'s unscaled harmonic vibrations. The entropy of modes under about 100 cm⁻¹ is damped by Grimme's formula. Only one conformer counts, so entropies and free energies of floppy molecules are rough. All the methods share these terms, and the spin–orbit shift.", "charges_and_bond_orders": "Intrinsic charges and spin populations come from the DFT code's own form of intrinsic atomic orbitals, and bond orders are Wiberg–Mayer indices in similar orbitals.", "spin_orbit_coupling": "Only degenerate radicals' first-order lowering is counted, from their PBE0 orbitals, or for a free atom from the DFT code's built-in PBE atom."}, "check_against_measurements": "This reaction counts as unchecked, as the check had too few cases like it. On 30 measured transition metals' bond enthalpies (nearly all to F, Cl or methyl, and none of them to Zr or Hf), ωB97M-V is off by a mean of 18 kJ/mol (4.8%), and passes the marks that were set beforehand.", "check_of_the_search": "Of 139 random reactions that were searched again, with 2.5 times the effort and other random starts, 0 of 263 species and 2 of 32 saddles came out over 4 kJ/mol lower. The largest fall in a barrier was 41 kJ/mol (13%). The reaction enthalpies moved by a mean of 0.1 kJ/mol (0.04%). That leaves out 1 whose repeat hadn't ended.", "doubts": ["Some of these results are doubtful; see the notes after them."], "products_less_reactants": {"enthalpy_at_298_K_kJ_per_mol": {"ωB97M-V": 276.8, "PBE0-D3(BJ)": 295.2, "r²SCAN-D4": 319.0, "ωB97M(2)": 312.2, "CCSD(T)": 307.7}, "agreement": "The 5 values agree on its sign. They span 42 kJ/mol, or 15% of ωB97M-V's.", "its_parts_kJ_per_mol": {"ωB97M-V electronic energy": 285.6, "spin–orbit shift": -2.3, "PBE0-D3(BJ) zero-point energy": -10.6, "heating to 298 K": 4.1}, "PBE0-D3(BJ)_entropy_at_298_K_J_per_mol_K": 176, "ωB97M-V_Gibbs_energy_at_1_bar_kJ_per_mol": {"298 K": 224, "500 K": 189, "700 K": 154}, "D3(BJ)_dispersion's_part_of_PBE0's_value_kJ_per_mol": 13.6}, "the_broken_bond_in_PBE0-D3(BJ)": {"ligand": "SH", "distances_Å": {"Ti–S": 2.269}, "bond_order": 1.1, "relaxed_force_constant_N_per_m": 204, "ligand's_intrinsic_charge_e": -0.26, "ligand's_Bader_charge_e": -0.47, "electronic_energy_to_part_the_unrelaxed_fragments_kJ_per_mol": 326, "their_relaxation_afterwards_kJ_per_mol": {"the rest": -22, "the ligand": 0}}, "ceilings_on_the_rate": {"method": "A rough ceiling, as no path was searched: the equilibrium constant, times the rate at which the two products would rejoin if every collision of hard spheres 5 Å across did so, and at most kT/h. A barrier to rejoining, a change of spin or the need to line up makes the real rate lower, perhaps by powers of ten. It's the forward rate alone, in the high-pressure limit, so a small molecule at a reactor's pressure can be far slower, and a surface far faster. The rates aren't checked against measurements, and an error of 10 kJ/mol changes one 8-fold at 300 °C. The methods share their entropies, whose error can be tenfold too, and isn't in the spread.", "200 °C": {"log10_of_the_rate_per_s": {"ωB97M-V": -11.5, "PBE0-D3(BJ)": -13.5, "r²SCAN-D4": -16.1, "ωB97M(2)": -15.4, "CCSD(T)": -14.9}, "spread_across_methods_in_powers_of_ten": 4.7, "in_ωB97M-V": {"set_by": "the products' parting", "ΔH_kJ_per_mol": 276, "log10_of_the_prefactor_of_exp(−ΔH/RT)_per_s": 19.0}}, "300 °C": {"log10_of_the_rate_per_s": {"ωB97M-V": -6.2, "PBE0-D3(BJ)": -7.9, "r²SCAN-D4": -10.1, "ωB97M(2)": -9.4, "CCSD(T)": -9.0}, "spread_across_methods_in_powers_of_ten": 3.8, "in_ωB97M-V": {"set_by": "the products' parting", "ΔH_kJ_per_mol": 276, "log10_of_the_prefactor_of_exp(−ΔH/RT)_per_s": 18.9}}, "400 °C": {"log10_of_the_rate_per_s": {"ωB97M-V": -2.5, "PBE0-D3(BJ)": -3.9, "r²SCAN-D4": -5.8, "ωB97M(2)": -5.3, "CCSD(T)": -4.9}, "spread_across_methods_in_powers_of_ten": 3.3, "in_ωB97M-V": {"set_by": "the products' parting", "ΔH_kJ_per_mol": 275, "log10_of_the_prefactor_of_exp(−ΔH/RT)_per_s": 18.8}}}, "species": [{"species": "Ti(SH)4", "name": "tetrakis(sulfanyl)titanium", "formula": "H4S4Ti", "spin": "singlet", "starts_relaxed": {"by the learned potential": 32, "by DFT, until clearly higher": 3}, "in_PBE0-D3(BJ)": {"bonds_to_the_centre": [{"ligand": "SH", "count": 4, "distances_Å": {"Ti–S": 2.269}, "bond_order": 1.1, "relaxed_force_constant_N_per_m": 204, "ligand's_intrinsic_charge_e": -0.26}], "angles_degrees": {"S–Ti–S": [108, 109, 112]}, "centre's_charge_e": {"intrinsic": 1.05, "Bader": 1.86}, "dipole_moment_D": 0.0, "highest_filled_level_eV": -7.9, "orbital_gap_eV": 4.89, "zero_point_energy_kJ_per_mol": 93.7, "entropy_at_298_K_J_per_mol_K": 420, "strongest_harmonic_infrared_bands_[cm⁻¹,km/mol]": [[259, 33], [395, 99], [454, 52], [502, 62], [543, 84]], "atoms_Å": "Ti 0.000 0.000 0.000; S -1.581 1.626 0.067; H -0.629 2.488 0.480; S -0.862 -1.793 -1.091; H -1.665 -2.017 -0.030; S 1.857 0.686 -1.109; H 1.061 1.126 -2.106; S 0.591 -0.520 2.128; H 1.238 -1.605 1.652"}}, {"species": "Ti(SH)3", "name": "tris(sulfanyl)titanium", "formula": "H3S3Ti", "spin": "doublet", "⟨S²⟩_in_ωB97M-V": 0.755, "starts_relaxed": {"by the learned potential": 32, "by DFT, until clearly higher": 6}, "in_PBE0-D3(BJ)": {"bonds_to_the_centre": [{"ligand": "SH", "count": 3, "distances_Å": {"Ti–S": 2.291}, "bond_order": 1.04, "relaxed_force_constant_N_per_m": 195, "ligand's_intrinsic_charge_e": -0.35}], "angles_degrees": {"S–Ti–S": [118, 120, 121]}, "centre's_charge_e": {"intrinsic": 1.07, "Bader": 1.65}, "centre's_intrinsic_spin_population": 1.12, "dipole_moment_D": 1.15, "highest_filled_level_eV": -6.93, "orbital_gap_eV": 4.26, "zero_point_energy_kJ_per_mol": 66.9, "entropy_at_298_K_J_per_mol_K": 401, "strongest_harmonic_infrared_bands_[cm⁻¹,km/mol]": [[160, 14], [360, 30], [413, 61], [503, 96], [530, 50]], "atoms_Å": "Ti 0.000 0.000 0.000; S 2.263 -0.300 -0.196; H 2.345 0.972 -0.643; S -1.028 1.827 -0.943; H -2.223 1.241 -0.733; S -1.259 -1.721 0.812; H -1.031 -1.121 2.007"}}, {"species": "SH", "name": "sulfanyl radical", "formula": "HS", "smiles": "[SH]", "spin": "doublet", "⟨S²⟩_in_ωB97M-V": 0.753}], "notes_on_the_results": {"doubts": ["ωB97M-V's reaction energy is 31 kJ/mol below CCSD(T)'s 316 (both electronic), so the main value is unsure."]}, "run_times": ["search over shapes, conformers and spins, with the learned potential OrbMol-v2, 3 runs (2 to 9 atoms): 11 to 63 s each on 4 vCPUs (AMD EPYC).", "PBE0-D3(BJ) relaxations and vibrations, in the DFT code, 3 runs (2 to 9 atoms): 5 to 1,505 s each on 4 vCPUs (AMD EPYC, Intel Xeon).", "single points in four functionals, with PBE0's charges and bond orders, in the DFT code, 3 runs (2 to 9 atoms): 8 to 166 s each on 4 vCPUs (AMD EPYC).", "CCSD(T) in a triple-zeta basis, and MP2 in a quadruple-zeta one, in the DFT code (9 atoms): 49 s on 16 vCPUs (AMD EPYC).", "CCSD(T) in a triple-zeta basis, and MP2 in a quadruple-zeta one, in the DFT code (7 atoms): 423 s on 8 vCPUs (AMD EPYC).", "CCSD(T) in a triple-zeta basis, and MP2 in a quadruple-zeta one, in the DFT code (2 atoms): 4 s on 4 vCPUs (AMD EPYC).", "PBE0-D3(BJ) single points of the two unrelaxed fragments, in the DFT code (7 atoms): 19 s on 4 vCPUs (AMD EPYC)."]}